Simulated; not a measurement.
{"formula": "TiVO4", "space_group": "Cm", "property": "quasiparticle band gap", "method": {"name": "G₀W₀ from r²SCAN, without phonons or spin–orbit coupling, but for the values that name the coupling", "program": "VASP 6.6.1", "known_error": "In our tests on 16 magnetic insulators of 3d metals, G₀W₀ from r²SCAN missed the measured gap, mostly an optical one, by 0.35 eV on average and by 1.1 at worst, and was usually too narrow. Our tests of G₀W₀ on magnets broadened the response by 0.4 eV, and not by 0.1 as here, and didn't use VASP's spectral method."}, "notes": ["The d orbitals of V are filled as in the ground state, but neither r²SCAN nor G₀W₀ has a U.", "The least direct gap is taken within one spin.", "VASP gives the quasiparticle levels, in the ground state's magnetic order, and our own scripts extrapolate them in k-points and basis and interpolate them between k-points.", "Coordinates of k are in the reciprocal axes of the conventional cell.", "The remaining notes are on the crystal's structure and ground state.", "r²SCAN+U can choose the wrong magnetic order, or give one to a crystal that really has none.", "A U can give moments to a compound with one d electron that really has none, as it does the metal SrVO₃, and VO₂, whose ions really pair."], "values": {"band_gap_eV": 1.01, "gap_type": "indirect", "valence_top_at": "near k = (0.2, 0.5, 0.3)", "conduction_bottom_at": "near k = (0.75, 0.2, 0)", "least_direct_gap_eV": 1.21, "least_direct_gap_at": "near k = (1, 0.27, 0)", "numerical_error_eV": 0.08, "band_gap_with_spin_orbit_eV": 0.99, "band_gap_in_r²SCAN_eV": 0.46, "distance_between_the_two_spins'_valence_tops_eV": 2.44, "distance_between_the_two_spins'_conduction_bottoms_eV": 0.2, "quasiparticle_weight_at_valence_top": 0.63, "quasiparticle_weight_at_conduction_bottom": 0.64}, "structure": {"cell": {"a": 10.226, "b": 3.829, "c": 3.694, "beta": 110.49}, "sites": [["Ti", "2a", 0, 0, 0], ["V", "2a", 0.263, 0, 0.7097], ["O", "2a", 0.0526, 0, 0.5463], ["O", "2a", 0.223, 0, 0.214], ["O", "2a", 0.4612, 0, 0.9515], ["O", "2a", 0.8012, 0, 0.7953]], "relaxed_in": "r²SCAN+U (U = 1.4 eV on Ti and 1 eV on V)", "starting_structure": "a calculated one from the Materials Project"}, "ground_state": {"method": "r²SCAN+U", "program": "our DFT code", "energy_above_hull_meV_per_atom": 28, "band_gap_eV": 0.95, "magnetic_order": "ferromagnetic"}, "notes_on_the_results": {"notes": ["Both edges belong to the majority spin.", "The valence top of the majority spin lies 2.44 eV above the other spin's, and the conduction bottom of the majority spin lies 0.20 eV below the other spin's. The two bottoms lie 0.41 eV apart in r²SCAN+U and 0.30 eV apart in r²SCAN.", "By their charge within the atoms' spheres, at the nearest k-points that were calculated, the states at the top are 69% V d and 18% O p, and those at the bottom 68% V d and 11% O p. Those at the other spin's bottom are 43% Ti d and 34% V d. In these runs r²SCAN's own gap is 0.46 eV, and these two states lie 0.49 eV apart in it. The electrons' permittivity ε∞, in the RPA on r²SCAN's orbitals, is 6.8 on the finest mesh. The quasiparticles' weights Z are 0.63 at the top and 0.64 at the bottom.", "Convergence: meshes of 9 and 32 k-points, with the screening and the empty bands cut off at 100 eV, put the two edge states 1.13 eV apart. Extrapolating the mesh changes that by −0.01 eV, and extrapolating the basis by −0.10 eV. These steps are numerical, and only their sum is G₀W₀'s gap. The basis's effect was found on a coarse mesh, with cutoffs of up to 400 eV, and carried to these states by a fit on their orbitals. The gap's numerical error is about ±0.08 eV, mostly from the basis. The error of the conduction bottoms' distance is about ±0.09 eV.", "With spin–orbit coupling and the spins along c, the gap is 0.99 eV and the two spins' conduction bottoms lie 0.22 eV apart. The shifts are those of like states in self-consistent r²SCAN+U, at the edges' k-points and others near them in energy. That run has a U of 4 eV, starts from the collinear filling of the d orbitals, and tries no other.", "The main G₀W₀ runs broaden the response by 0.1 eV, on 512 frequencies, and find the self-energy by VASP's spectral method, with their GW step on an unpatched build. Those for the basis's effect, of which only the differences are used, broaden it by 0.4 eV, on 128, without that method. The numerical error has no term for either broadening, which can leave the gap too wide where the starting gap is narrow.", "The numerical error leaves out that of the integral over frequency in the basis's runs, which is least accurate for empty d levels.", "The remaining notes are on the crystal's structure and ground state.", "Another structure of this formula, one from Alexandria in space group C2/m, lies 23 meV per atom below the crystal."]}, "run_times": {"this_property": ["Our DFT code, r²SCAN+U single point with band energies (6 atoms, 576 k-points, bands at 7 k-points, spin-polarised): 20 s on 4 vCPUs (AMD EPYC)."]}}